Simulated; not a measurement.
{"property": "XPS core-level shifts at a defect", "host": "monoclinic ZrO₂", "formula": "ZrO2", "space_group": "P2_1/c", "defect": "Hf on a site of Zr next to an interstitial F", "symbol": "Hf_Zr–F_i(-1)", "charge": -1, "series": ["Core-level shifts of F in monoclinic ZrO₂", "Core-level shifts of Hf in monoclinic ZrO₂", "Core-level shifts of the host's atoms around a guest on a site of Zr next to an interstitial F in monoclinic ZrO₂"], "method": "Every value is calculated by DFT, and not measured, in the plane-wave PAW program VASP 6.6.1. The cell has 144 sites, on a lattice from r²SCAN in our DFT code, with one mean-value k-point, a cutoff of 410 eV and the PAW files F, Hf_sv_GW, O and Zr_sv. The start is the lowest state of this charge in an earlier search of many sites, shapes and spins, in r²SCAN and HSE06. Its relaxation is in the meta-GGA r²SCAN, as a closed shell. That state's bonds, charges and core levels are used to choose at most three atoms, within 5.5 Å of the defect. On that structure, r²SCAN, the screened hybrid HSE06 and the GGA PBEsol give each one's binding energy as the difference of two total energies (ΔSCF), without and with a whole core hole. Its electron leaves the cell, the valence electrons relax, and the atoms and the other core electrons are held. The hole has no spin, and there is no spin–orbit coupling. Such an energy holds a constant of the PAW file, so only its shift is given, from a reference in the same supercell. Our own code aligns each cell with the perfect one by its far atoms' core levels, and takes out the potential of a charged defect's images, as Kumagai and Oba's point charges (Phys. Rev. B 89, 195205) in the crystal's calculated static permittivity. Bader charges are from critic2, with the smooth valence density summed in the whole density's basins, so they can differ from all-electron ones. The warm-ups start from neutral atoms' density, which in a charged cell draws a harmless warning from VASP's mixer (BRMIX).", "definitions": "A positive shift is to a higher binding energy. It's that between two peaks of one sample, with one Fermi level, in the limit of few defects. A defect that moves the Fermi level also moves all the peaks together, which isn't counted. A charged defect's own potential is counted, with no screening by free carriers or by a nearby defect of the other sign. The initial-state part is from the Kohn–Sham core level in the ground state, and the screening part is the rest, which is negative where the electrons screen the hole better than at the reference. The final state is the one that an SCF with a closed shell reached, and there are no satellites, widths or intensities. Few atoms lie beside a dilute defect, so a shift doesn't show that its peak could be seen. A small v is a vacancy.", "lab_check": "This method missed its lab check, whose mark was a mean miss of 25%. On 36 shifts of a host's atom with one or two known bonds changed, r²SCAN's mean miss was 0.63 eV, or 56% of the measured shifts' mean size (59% in HSE06 and 52% in PBEsol). Of the 34 that were measured at 0.3 eV or more, it gave 33 the right sign and 1 almost no shift, but it gave the smaller shift of Si–H in silicon the wrong sign. All are lines of O, C, Si, Ge or As, so no metal's line was checked, and none was measured at a lone defect in a bulk crystal. They are of the same bond at a surface, at an interface or in a film, where its strain, screening and charge differ. Our shift was too large in 13 of the 14 where our defect was charged (mostly O–H), and too small in 15 of the 22 where it was neutral. On 6 shifts between two forms of a guest, mostly in heavily doped or implanted samples, r²SCAN's mean miss was 2.55 eV (89%), with every sign right. Most of that miss is from two shifts in SiO₂ between forms of opposite charge, which it made about 2.5 times too large.", "known_error": "In our tests in r²SCAN, a cell about twice as large moved 35 shifts at 16 charged defects by a mean 0.02 eV (1.5% of their mean size) and at most 0.08, and 12 shifts at 6 neutral ones by a mean 0.04 eV (6%) and at most 0.15, at a deep defect in silicon. A cutoff of 600 eV with harder PAW files for the light elements moved 20 shifts by a mean 0.01 eV (0.7%). Like atoms' core levels in the perfect cells differ by up to 0.04 eV, and mostly by under 0.01, so a shift of under 0.1 eV means little. Searching 61 defects again, with three times the random moves, found a lower state at 7 of their 183 stable charges (4%).", "notes": ["In our tests on a few gas molecules, this PAW file for Hf, with its frozen core, made Hf 4f shifts from the HfO₂ molecule's line about 0.3 eV (19%) larger than all-electron ΔSCF's in PySCF."], "lines": [{"line": "F 1s", "atom": "F1", "which": "the defect's own F", "neighbours_in_r²SCAN": "3 Zr at 2.18 to 2.44 Å and 6 O at 2.28 to 2.63 Å", "Bader_charge_in_r²SCAN_e": -0.8, "against": "the line of F_O(+1) in the same crystal", "shift_eV": {"r²SCAN": -1.94, "HSE06": -2.02, "PBEsol": -1.85}, "agreement_between_methods": "The three methods agree on the sign. They span 0.17 eV, or 9% of their mean size.", "parts_in_r²SCAN_eV": {"initial_state": -1.75, "screening": -0.19}, "alignment_and_images_included_in_r²SCAN_eV": -0.27, "reference_sites_in_r²SCAN": [{"neighbours": "3 Zr at 2.17 to 2.30 Å and 6 O at 2.50 to 2.80 Å", "Bader_charge_e": -0.8}]}, {"line": "Hf 4f", "atom": "Hf2", "which": "the defect's own Hf", "neighbours_in_r²SCAN": "7 O at 2.05 to 2.26 Å", "Bader_charge_in_r²SCAN_e": 2.64, "against": "the line of Hf_Zr(0) in the same crystal", "shift_eV": {"r²SCAN": -0.18, "HSE06": -0.18, "PBEsol": -0.18}, "agreement_between_methods": "The three methods agree on the sign. They span 0.00 eV, or 0% of their mean size.", "parts_in_r²SCAN_eV": {"initial_state": -0.17, "screening": -0.01}, "alignment_and_images_included_in_r²SCAN_eV": -0.11, "reference_sites_in_r²SCAN": [{"neighbours": "7 O at 2.04 to 2.25 Å", "Bader_charge_e": 2.65}]}, {"line": "O 1s", "atom": "O6", "which": "the O whose bonds the defect changes most, or one of several such, which is on or near a site of its own, 2.1 Å from the nearest part of the defect", "neighbours_in_r²SCAN": "2 Zr at 2.07 Å, 1 Hf at 2.13 Å and 1 F at 2.45 Å", "Bader_charge_in_r²SCAN_e": -1.28, "against": "the line of O on the same kind of site in the perfect crystal", "shift_eV": {"r²SCAN": -0.27, "HSE06": -0.27, "PBEsol": -0.25}, "shift_from_the_mean_line_of_all_its_sites_eV": {"r²SCAN": -0.49, "HSE06": -0.52, "PBEsol": -0.47}, "agreement_between_methods": "The three methods agree on the sign. They span 0.02 eV, or 8% of their mean size.", "parts_in_r²SCAN_eV": {"initial_state": -0.31, "screening": 0.04}, "alignment_and_images_included_in_r²SCAN_eV": -0.11, "reference_sites_in_r²SCAN": [{"share": 0.5, "neighbours": "4 Zr at 2.15 to 2.27 Å", "Bader_charge_e": -1.36, "shift_from_the_mean_eV": 0.22}, {"is_this_atom's": true, "share": 0.5, "neighbours": "3 Zr at 2.05 to 2.16 Å", "Bader_charge_e": -1.3, "shift_from_the_mean_eV": -0.22}]}], "structure_in_r²SCAN": {"shape": "One F lies between the sites, with 3 Zr at 2.18 to 2.44 Å and 6 O at 2.28 to 2.63 Å. One Hf lies on a 7-fold site of Zr, with 7 O at 2.05 to 2.26 Å. Those two atoms are 3.56 Å apart.", "largest_force_eV_per_Å": 0.03, "triplet_above_the_closed_shell_at_this_structure_and_k_point_eV": 4.25, "nearest_and_most_shifted_atoms": {"columns": "atom, x, y and z (Å from the defect's middle), Bader charge (e), and initial-state shift (eV; F 1s, Hf 4f, O 1s and Zr 3d) from its own site in the perfect crystal, or for one of the defect's own atoms from its reference", "rows": ["F1 0.941 -1.296 0.774 -0.80 -1.75", "Hf2 -0.941 1.297 -0.773 +2.64 -0.17", "O3 0.249 -0.199 -1.509 -1.30 -0.15", "O4 0.796 2.368 -0.501 -1.30 -0.17", "O5 -1.583 2.767 -2.178 -1.36 -0.12", "O6 -0.286 0.779 1.190 -1.28 -0.31", "O7 -2.481 0.139 0.173 -1.36 -0.26", "Zr8 1.941 -1.334 -1.161 +2.68 -0.09", "O9 -2.017 2.847 0.425 -1.36 -0.11", "O10 -2.064 0.233 -2.427 -1.36 -0.17", "O11 0.097 -2.451 2.545 -1.27 -0.48", "Zr12 1.489 -3.454 1.385 +2.67 +0.00", "O13 0.933 -3.120 -0.714 -1.28 -0.35", "O14 2.748 0.205 0.171 -1.34 -0.29", "Zr15 -1.218 -0.951 1.851 +2.67 +0.18", "O16 3.193 -2.418 0.431 -1.35 -0.33", "O17 3.565 -2.458 -2.193 -1.36 -0.24", "Zr18 4.261 1.272 -0.806 +2.65 -0.26"]}, "references": {"F_O(+1)": "One F lies on a 3-fold site of O, with 3 Zr at 2.17 to 2.30 Å and 6 O at 2.50 to 2.80 Å. The site of O that holds F is of kind 2 of 2, which has 3 Zr at 2.05 to 2.16 Å in the perfect crystal.", "Hf_Zr(0)": "One Hf lies on a 7-fold site of Zr, with 7 O at 2.04 to 2.25 Å."}, "primitive_cell_Å": ["5.1534 0.0000 -0.0098", "0.0000 5.2249 0.0000", "-0.8617 0.0000 5.2606"], "supercell_matrix": [[-1, -2, -1], [1, -2, 1], [-2, 1, 1]], "nearest_image_Å": 12.5}, "run_times": ["r²SCAN relaxation in VASP, with core levels and a triplet's single point, 3 runs (144 to 145 atoms): 529 to 940 s each on 16 vCPUs (AMD EPYC).", "r²SCAN relaxation of the perfect cell in VASP, with core levels and Bader charges (144 atoms): 405 s on 16 vCPUs (AMD EPYC).", "r²SCAN single point in VASP, and its Bader charges in critic2, 4 runs (144 to 145 atoms): 163 to 312 s each on 16 vCPUs (AMD EPYC, Intel Xeon).", "r²SCAN single points without a core hole and with each, in VASP, from a semilocal warm-up, 4 runs (144 to 145 atoms): 260 to 667 s each on 16 vCPUs (AMD EPYC, Intel Xeon).", "HSE06 single point without a core hole, in VASP, from a semilocal warm-up, 4 runs (144 to 145 atoms): 1,304 to 1,439 s each on 16 vCPUs (AMD EPYC).", "HSE06 single point with a core hole, in VASP, from a semilocal warm-up, 7 runs (144 to 145 atoms): 846 to 1,807 s each on 16 vCPUs (AMD EPYC, Intel Xeon).", "PBEsol single points without a core hole and with each, in VASP, from a semilocal warm-up, 4 runs (144 to 145 atoms): 236 to 523 s each on 16 vCPUs (AMD EPYC, Intel Xeon).", "PBEsol single point without a core hole, in VASP, from a semilocal warm-up (144 atoms): 140 s on 16 vCPUs (AMD EPYC)."]}